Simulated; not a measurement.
{"formula": "HfO2", "space_group": "Pbca", "property": "refractive index and optical absorption", "method": {"name": "r²SCAN by independent particles, moved to HSE06's gap, without excitons, local fields, phonons or spin–orbit coupling", "program": "dft", "known_error": "In our tests on 54 crystals with direct gaps over 1.2 eV, it missed the refractive index measured below the gap by 3% on average, while Abbe numbers were about a quarter too high, and absorption near the edge was often only half the measured."}, "notes": ["The remaining notes are on the crystal's structure and ground state.", "A crystal with this formula and space group has been made, but this one began from another, predicted structure, and needn't have the same arrangement of atoms.", "The gap in r²SCAN is typically 20 to 30% too narrow, by our tests."], "structure": {"cell": {"a": 5.162, "b": 5.293, "c": 10.143}, "sites": [["Hf", "8c", 0.041, 0.1575, 0.138], ["O", "8c", 0.1716, 0.6642, 0.5329], ["O", "8c", 0.2471, 0.5878, 0.7761]], "relaxed_in": "r²SCAN", "starting_structure": "a calculated one from the Materials Project"}, "values": {"refractive_index_at_long_wavelengths": 2.07, "electronic_permittivity": 4.28, "refractive_index_at_589_nm": 2.1, "refractive_index_at_589_nm_by_polarisation": {"along a": 2.1, "along b": 2.06, "along c": 2.13}, "birefringence_at_long_wavelengths": 0.06, "birefringence_at_589_nm": 0.065, "abbe_number": 48, "onset_of_direct_absorption_at_1_per_μm_eV": 5.74, "onset_above_band_gap_eV": 0.08, "onset_of_direct_absorption_at_10_per_μm_eV": 6.55, "direct_absorption_at_589_nm_per_μm": 0, "efficiency_of_an_ideal_solar_cell_0.5_μm_thick_by_direct_absorption_percent": 0.0}, "measured": ["Measured on HfO2 (phase not stated): electronic permittivity 4 (from refractive index squared).", "Measured on HfO2 (phase not stated): electronic permittivity 4 (refractive index squared).", "Measured on HfO2 (phase not stated): refractive index 1.95 (infrared).", "Measured on HfO2 (phase not stated): refractive index 2.08 (at 600 nm, 298 K)."], "ground_state": {"method": "r²SCAN", "program": "dft", "energy_above_hull_meV_per_atom": 10, "magnetic_order": "none"}, "notes_on_the_results": {"notes": ["Every transition is moved up by 1.10 eV, which makes the least direct gap 5.66 eV, as in HSE06. That is also its band gap.", "The transition across r²SCAN's least direct gap, at Γ, is forbidden or nearly so: its Kane energy 2|p|²/m is under 0.01 eV. The first transition at that point whose mean Kane energy is 1 eV or more lies 1.07 eV higher.", "Some polarisation reaches 1 per μm at 5.69 eV, and at 6.20 eV all of them do, a spread of 0.51 eV. By axis, it is first reached at 5.69 eV along a, 6.17 eV along b and 6.20 eV along c.", "Up to 13 eV, the mean ε₂, smoothed, has a peak of 7.5 at 11.7 eV.", "The onsets share the error of HSE06's gap. In our tests on crystals other than halides to which it gave 4 to 6 eV, HSE06 missed 14 measured band gaps by 0.4 eV on average, nearly always too narrow, and 28 edges of absorption by as much, either way.", "The remaining notes are on the crystal's structure and ground state.", "The crystal lies 10 meV per atom above another structure of this formula, a measured one (COD 1528988) in space group P2_1/c."]}, "run_times": {"this_property": ["HSE06 single point with band energies (24 atoms, 18 k-points, bands at 4 k-points): 33 s on 16 vCPUs (AMD EPYC).", "r²SCAN single point with independent-particle optics, 2 runs (24 atoms, 64 k-points): 28 s (1 k-point for the optics, 82 empty bands) and 13 min (104 empty bands) on 4 vCPUs (AMD EPYC).", "Together these used 63 vCPU-minutes."]}}